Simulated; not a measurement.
{"material": "TiSi on Cd₂SeTe(001)", "family": "semiconductors under one contact", "design": {"semiconductor": "Cd2SeTe", "face": "(001)", "contact": "TiSi"}, "name": "TiSi on Cd₂SeTe(001)", "semiconductor": "Cd2SeTe", "semiconductor_face": "(001)", "contact": "TiSi", "contact_structure": "FeB type", "contact_space_group": "Pnma", "spin": "none, so any magnetic order is left out", "terminating_element": null, "segregated_element": null, "method": "Periodic cells of alternating semiconductor and contact, each with two interfaces and its own orientation of the contact, which takes the strain. The learned potential PET-MAD chose each cell's endings and arrangement. Our DFT code then relaxed all but the semiconductor's middle in r²SCAN (PAW, 480 eV). A barrier joins r²SCAN's Fermi level to the bulk's HSE06 band edges through the electrostatic potential in that middle, with spin–orbit coupling in the valence edge. It and the interface energy are means of the cell's two interfaces. The interface energy is against the bulk semiconductor and the strained contact, whose strain energy is the learned potential's, at the chemical potentials given, which are in the middle of any range that is left free, and against the pure element for any added atoms. That with no reservoir has each cell at the potentials that favour it least, of those that the two crystals allow with the difference between the two mixed elements held as given. A relaxation has settled once its forces are under 0.12 eV/Å and the next step promises under 0.03 eV, or once they are under 0.35 eV/Å and two steps have gained under 0.03 eV.", "check_against_measurements": {"summary": "The calculated electron barriers were compared with 84 published values, for cleanly laid metals and a few silicides on 16 semiconductors, and their difference between two semiconductors under one contact was 0.42 eV off (root mean square), or 0.38 eV without two partly finished cases. Diamond, SiC, GaN and ZnO were then set aside, as their barriers had been 0.6 to 1.2 eV off in separate checks of changing the contact, and on the other eleven it was 0.30 eV off, against 0.58 eV for predicting none, with barriers that were 0.16 eV too low on average, and nearly 0.4 eV on ZnS, ZnTe and CdTe. The difference between two contacts on one III–V crystal was worse than predicting none, and so was that between two nitrides or other such compounds on Si or Ge. On Ge, counting a later comparison, six of the seven contacts that were calculated under 0.35 eV measure 0.49 to 0.60. The ordered alloys, InAs, GaSb, AlSb, AlP, BP, BAs, BeTe, CdSe, the polar faces of CdS, compound contacts on any of these but Si and Ge, hole barriers, interface energies and the effect of changing the face are unchecked.", "properties": {"electron barrier": {"bar": "missed, with an error in a change of 0.42 eV, against a bar of 0.40 and 1.50 for predicting no change, once two partly finished cases are counted", "least_change_taken_as_resolved": "0.45 eV"}}, "failed": {"a barrier's change between two contacts on one III–V crystal": "an error in a change of 0.22 eV, against a bar of 0.40 and 0.17 for predicting no change", "a barrier's change between two nitrides or other such compounds on Si or Ge": "an error in a change of 0.36 eV, against a bar of 0.40 and 0.26 for predicting no change"}}, "notes": ["with one cell, the barrier is that of the arrangement found, and another search could give a different one", "every interface is clean and at 0 K; the search lets the outer 3 to 4 Å of each crystal mix, which for a reactive metal can take up most or all of the contact, as that may be only 11 Å thick", "the search is short and can miss the lowest arrangement, and the barriers have no image lowering or band bending", "the k-mesh is shifted to leave out the zone's centre, so states at a band's very edge aren't sampled; a negative barrier means that the Fermi level lies in the band, and its size is rough", "VASP supplied the band edges' small steps from the k-mesh to the true extrema, and the spin–orbit shift", "the two mixed elements' chemical potentials differ as the energies of formation of CdSe and CdTe do, or as nearly as the contact allows", "Cd₂SeTe is an ordered crystal, which stands for the alloy with equal parts", "a parent compound's calculated gap is 0.2 to 0.4 eV too narrow, so this crystal's is probably narrower than the real alloy's"], "caution": "Some of these results are doubtful; see the notes after them.", "electron_barrier_eV": -0.2, "hole_barrier_eV": 1.3, "hse06_band_gap_eV": 1.1, "interface_energy_J_per_m2": 0.31, "interface_energy_with_no_reservoir_J_per_m2": 1.39, "values_are": "means over the cells", "cells_without_a_result": 0, "barrier_standard_error_eV": 0.27, "barrier_standard_error_is": "from the difference between a cell's two interfaces", "chemical_potentials_against_the_elements_eV": {"Cd": -0.55, "Se": -0.95, "Te": -0.55, "Ti": -0.8, "Si": -0.8}, "cells": [{"contact_face": "(011)", "contact_strains_percent": [3.1, -2.2], "area_angstrom2": 40.5, "formula": "Cd16Se12Si16Te8Ti20", "electron_barrier_eV": -0.2, "hole_barrier_eV": 1.3, "interface_energy_J_per_m2": 0.31, "rough_electron_barriers_at_the_semiconductors_upper_and_lower_faces_from_the_field_in_its_middle_eV": [-0.47, 0.07], "k_mesh": [4, 4, 1], "largest_force_eV_per_angstrom": 0.066, "relaxation_settled": true, "thickest_mixed_layer_angstrom": 0.0, "contact_atoms": 36, "contact_atoms_over_3.6_angstrom_from_the_semiconductors": 25, "structure_from_the_learned_potential": {"lattice_angstrom": [[4.5, 4.501, 0.0], [-4.5, 4.501, 0.0], [1.027, -3.058, 40.734]], "species": ["Ti", "Ti", "Si", "Si", "Si", "Si", "Ti", "Ti", "Ti", "Ti", "Se", "Se", "Se", "Cd", "Cd", "Te", "Te", "Cd", "Cd", "Se", "Se", "Cd", "Cd", "Te", "Te", "Cd", "Cd", "Se", "Se", "Cd", "Cd", "Te", "Te", "Cd", "Cd", "Se", "Se", "Cd", "Cd", "Te", "Te", "Cd", "Cd", "Se", "Se", "Se", "Ti", "Ti", "Ti", "Ti", "Si", "Si", "Si", "Si", "Ti", "Ti", "Ti", "Ti", "Si", "Si", "Si", "Si", "Ti", "Ti", "Ti", "Ti", "Si", "Si", "Si", "Si", "Ti", "Ti"], "cartesian_positions_angstrom": [[-3.586, 4.74, -18.385], [2.442, 3.123, -18.392], [-1.153, 5.141, -17.638], [2.961, 5.585, -17.601], [0.071, 7.21, -17.095], [0.368, 2.325, -16.886], [0.961, 4.72, -16.3], [-2.061, 3.182, -16.172], [-2.004, 6.41, -15.648], [4.163, 4.643, -15.518], [0.393, 6.581, -14.71], [2.11, 3.942, -14.135], [-2.685, 4.745, -13.99], [-0.966, 2.324, -13.627], [-2.202, 6.701, -11.862], [0.364, 6.734, -11.054], [-0.249, 2.273, -10.893], [-0.031, 8.883, -9.297], [-0.022, 4.623, -9.253], [2.245, 4.487, -7.805], [-2.276, 4.514, -7.811], [-2.25, 6.751, -6.324], [2.25, 6.751, -6.324], [0.0, 6.751, -4.631], [0.0, 2.25, -4.631], [0.0, 0.0, -2.94], [0.0, 4.501, -2.94], [2.25, 4.501, -1.47], [-2.25, 4.501, -1.47], [-2.25, 6.751, 0.0], [2.25, 6.751, 0.0], [0.0, 6.751, 1.693], [0.0, 2.25, 1.693], [0.0, 0.0, 3.384], [0.0, 4.501, 3.384], [2.25, 4.501, 4.854], [-2.25, 4.501, 4.854], [-2.25, 6.751, 6.324], [2.25, 6.751, 6.324], [-0.003, 6.733, 8.084], [-0.006, 2.203, 8.021], [-0.164, 4.443, 9.696], [4.458, 4.478, 9.731], [2.165, 4.44, 11.297], [-2.374, 5.202, 11.391], [-0.677, 2.537, 11.914], [-4.455, 4.523, 12.894], [1.708, 2.678, 12.961], [1.845, 5.909, 13.491], [-1.275, 4.324, 13.588], [-0.614, 6.742, 14.13], [-0.342, 1.892, 14.457], [-3.254, 3.497, 14.917], [0.863, 3.954, 14.945], [3.301, 4.323, 15.692], [-2.696, 5.962, 15.706], [-1.221, 3.016, 16.478], [0.359, 5.946, 16.449], [1.234, 3.46, 17.254], [-3.679, 3.889, 17.246], [2.447, 5.479, 17.864], [-1.652, 5.095, 17.88], [0.383, 1.462, 18.678], [-1.174, 7.526, 18.668], [0.368, 4.568, 19.38], [-2.58, 3.001, 19.384], [2.802, 5.05, 20.186], [-2.1, 5.44, 20.182], [-0.488, 2.572, 20.796], [-0.076, 6.644, 20.808], [1.965, 3.02, 21.595], [-4.115, 4.581, 21.597]]}, "structure_relaxed_in_r2scan": {"lattice_angstrom": [[4.5, 4.501, 0.0], [-4.5, 4.501, 0.0], [1.042, -3.031, 40.747]], "species": ["Ti", "Ti", "Si", "Si", "Si", "Si", "Ti", "Ti", "Ti", "Ti", "Se", "Se", "Se", "Cd", "Cd", "Te", "Te", "Cd", "Cd", "Se", "Se", "Cd", "Cd", "Te", "Te", "Cd", "Cd", "Se", "Se", "Cd", "Cd", "Te", "Te", "Cd", "Cd", "Se", "Se", "Cd", "Cd", "Te", "Te", "Cd", "Cd", "Se", "Se", "Se", "Ti", "Ti", "Ti", "Ti", "Si", "Si", "Si", "Si", "Ti", "Ti", "Ti", "Ti", "Si", "Si", "Si", "Si", "Ti", "Ti", "Ti", "Ti", "Si", "Si", "Si", "Si", "Ti", "Ti"], "cartesian_positions_angstrom": [[-3.583, 4.725, -18.387], [2.418, 3.134, -18.38], [-1.173, 5.134, -17.643], [2.952, 5.566, -17.592], [0.064, 7.199, -17.104], [0.365, 2.297, -16.902], [0.95, 4.683, -16.301], [-2.067, 3.19, -16.197], [-2.02, 6.416, -15.633], [4.167, 4.633, -15.497], [0.398, 6.612, -14.742], [2.111, 3.967, -14.116], [-2.724, 4.772, -13.95], [-0.946, 2.359, -13.665], [-2.176, 6.695, -11.916], [0.368, 6.73, -11.017], [-0.21, 2.274, -10.884], [-0.036, 8.892, -9.286], [-0.026, 4.611, -9.238], [2.243, 4.488, -7.778], [-2.279, 4.514, -7.784], [-2.25, 6.751, -6.324], [2.25, 6.751, -6.324], [0.0, 6.751, -4.631], [0.0, 2.25, -4.631], [0.0, 0.0, -2.94], [0.0, 4.501, -2.94], [2.25, 4.501, -1.47], [-2.25, 4.501, -1.47], [-2.25, 6.751, 0.0], [2.25, 6.751, 0.0], [0.0, 6.751, 1.693], [0.0, 2.25, 1.693], [0.0, 0.0, 3.384], [0.0, 4.501, 3.384], [2.25, 4.501, 4.854], [-2.25, 4.501, 4.854], [-2.25, 6.751, 6.324], [2.25, 6.751, 6.324], [0.003, 6.727, 8.072], [-0.006, 2.201, 7.983], [-0.2, 4.421, 9.717], [4.433, 4.49, 9.744], [2.14, 4.4, 11.29], [-2.378, 5.184, 11.362], [-0.724, 2.483, 11.918], [-4.465, 4.554, 12.89], [1.679, 2.647, 12.967], [1.84, 5.876, 13.482], [-1.265, 4.343, 13.596], [-0.607, 6.752, 14.141], [-0.33, 1.923, 14.473], [-3.246, 3.512, 14.91], [0.883, 3.959, 14.95], [3.301, 4.331, 15.689], [-2.66, 5.955, 15.714], [-1.213, 3.02, 16.492], [0.344, 5.963, 16.456], [1.241, 3.462, 17.259], [-3.665, 3.89, 17.244], [2.453, 5.489, 17.873], [-1.643, 5.11, 17.892], [0.382, 1.477, 18.68], [-1.148, 7.527, 18.669], [0.383, 4.572, 19.397], [-2.588, 3.02, 19.394], [2.804, 5.049, 20.186], [-2.094, 5.441, 20.185], [-0.485, 2.59, 20.806], [-0.074, 6.667, 20.82], [1.963, 3.034, 21.6], [-4.092, 4.59, 21.609]]}}], "notes_on_the_results": {"notes": ["in cell 1 the two interfaces together are rich in the semiconductor's anions, as the search could choose among a face's endings and add atoms; a real contact with fewer to draw on could have another barrier", "at electron barriers under 0.14 eV the Fermi level is inside r²SCAN's own conduction band, whose electrons may hold the barrier up", "the search could add or remove atoms at the chemical potentials given, as if from a reservoir, and the interface energy includes what that gained; had the two crystals been their only source, with pure elements left over or the alloy's proportions shifted, the same cells would give 1.39 J/m², or less if those elements reacted in turn", "along (001) this ordered alloy is a stack of pure planes, and the search tried only three of each face's four endings, so which parent compound's layer meets the contact, and a surplus of up to a plane, may come from that limit or from only a slight preference"]}, "run_times": ["structure search with the learned potential PET-MAD (72 atoms): 444 s on 16 vCPUs (AMD EPYC).", "r²SCAN relaxation in our DFT code (72 atoms): 56 s on 16 vCPUs (AMD EPYC).", "r²SCAN single point in our DFT code (72 atoms): 126 s on 16 vCPUs (AMD EPYC)."]}